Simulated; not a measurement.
{"formula": "Ca5Ag4", "space_group": "C2/m", "property": "plasma frequency and Fermi velocity", "method": {"name": "r²SCAN", "program": "The DFT code and BoltzTraP2 26.3.1", "known_error": "In our tests on 28 metals, its plasma frequencies missed the measured ones by 13% in the median and were mostly too high, most of all in the magnets Fe and FeSn, at 1.7 and 2.6 times the measured."}, "notes": ["BoltzTraP2 interpolated the bands from 14054 irreducible k-points. The sums over the Fermi surface are at 300 K, without spin–orbit coupling. The plasma frequency is Drude's, unscreened. All electrons are taken to have one mean free path λ, which isn't calculated. Correlations that make electrons heavier are left out."], "values": {"plasma_frequency_eV": 3.8, "rms_fermi_velocity_1e5_m_per_s": 5.05, "resistivity_times_mean_free_path_1e-16_ohm_m2": 19.2, "lowest_plasma_frequency_eV": 3.41, "highest_plasma_frequency_eV": 4.24, "resistivity_times_mean_free_path_along_best_axis_1e-16_ohm_m2": 16.4, "resistivity_times_mean_free_path_along_worst_axis_1e-16_ohm_m2": 22.3}, "structure": {"cell": {"a": 11.35, "b": 4.143, "c": 11.481, "beta": 106.83}, "sites": [["Ca", "2a", 0, 0, 0], ["Ca", "4i", 0.111, 0, 0.3947], ["Ca", "4i", 0.2299, 0, 0.8132], ["Ag", "4i", 0.3947, 0, 0.3957], ["Ag", "4i", 0.481, 0, 0.1888]], "relaxed_in": "r²SCAN", "starting_structure": "a calculated one from the Alexandria database"}, "ground_state": {"method": "r²SCAN", "program": "dft", "energy_above_hull_meV_per_atom": 29, "magnetic_order": "none"}, "notes_on_the_results": {"notes": ["The plasma frequency is 4.24 eV at 8° from the normal to the ab plane, 3.72 along b and 3.41 at 8° from a, with a root mean square of 3.80. On their own k-mesh, these sums have 0.62 states per eV and atom at the Fermi level.", "The resistivity times λ is 16.4 × 10⁻¹⁶ Ω m² at 8° from c, 19.9 along b and 22.3 at 8° from the normal to the bc plane, with a harmonic mean of 19.2.", "The remaining notes are on the crystal's structure and ground state.", "Another structure of this formula, one built by analogy with a form of Ca₅Au₄, in space group P2_1/c, lies 17 meV per atom below the crystal."]}, "run_times": {"this_property": ["r²SCAN single point with band energies, 25 runs (9 atoms, 180 k-points): from 6 s (bands at 85 k-points) to 77 s (bands at 320 k-points) on 16 vCPUs, summing to 11 min.", "BoltzTraP2, band interpolation and Boltzmann transport, 4 runs (9 atoms, 7 bands): from 5 s (85 irreducible k-points) to 24 s (1,675 irreducible k-points) on 4 vCPUs (Intel Xeon), summing to 44 s.", "BoltzTraP2, band interpolation and Boltzmann transport, 2 runs (9 atoms, 7 bands): 1.9 min (4,730 irreducible k-points) and 11 min (14,054 irreducible k-points) on 32 vCPUs (AMD EPYC).", "Together these used 9.7 vCPU-hours."]}}